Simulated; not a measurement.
{"formula": "CaPd2Sb2", "space_group": "I4/mmm", "property": "Bader charges", "method": {"name": "r²SCAN, with Bader's analysis of the density", "program": "our DFT code", "known_error": "In our tests on over 100 crystals, our DFT code's and VASP's mean charges of an element differed by 0.01 e in the median, and by about 0.3 e at most, in perchlorates, where our DFT code's match a calculation with all the electrons."}, "notes": ["A Bader charge is not an oxidation state: in a salt it's usually smaller, and in an alloy it also counts how the atoms share the space.", "Our own script averages the atoms' charges, and gives any maximum of the density on a bond between two like atoms of a non-metal or metalloid to those atoms.", "Electrons between the atoms, as in an electride, count as an atom's unless the density has a maximum there.", "The values leave out spin–orbit coupling."], "caution": "The crystal's structure or ground state is in some doubt; see the notes after the results.", "structure": {"cell": {"a": 4.552, "c": 11.038}, "sites": [["Ca", "2a", 0, 0, 0], ["Pd", "4d", 0, 0.5, 0.25], ["Sb", "4e", 0, 0, 0.3724]], "relaxed_in": "r²SCAN", "starting_structure": "a calculated one from the Alexandria database"}, "values": {"mean_charges_e": {"Ca": 1.46, "Pd": -0.56, "Sb": -0.17}, "mean_basin_volumes_Å3": {"Ca": 15.6, "Pd": 22.0, "Sb": 27.4}}, "ground_state": {"method": "r²SCAN", "program": "our DFT code", "energy_above_hull_meV_per_atom": 48, "magnetic_order": "none"}, "notes_on_the_results": {"notes": ["The remaining notes are on the crystal's structure and ground state.", "Another structure of this formula, one built by analogy with a form of SrPd₂Sb₂, in space group P4/nmm, lies 19 meV per atom below the crystal."]}, "run_times": {"this_property": ["Our DFT code, r²SCAN single point with Bader charges (5 atoms, 864 k-points): 23 s on 4 vCPUs (Intel Xeon)."]}}